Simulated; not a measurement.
{"formula": "CsLi2Cl3", "space_group": "Pbcn", "property": "dielectric response", "method": {"name": "r²SCAN perturbation theory for the field, and r²SCAN+rVV10 finite displacements for the vibrations, at 0 K", "program": "dft", "known_error": "In our tests against measurements, in r²SCAN, electronic permittivities of main-group and closed-shell compounds were typically 4% too high (65 crystals), and static ones under 20 were 4% off (85, mostly measured at room temperature)."}, "notes": ["The indices and the reflectance, at normal incidence, hold well below the gap and above the vibrations, and the polarisability is by Clausius and Mossotti's relation. A single permittivity is a mean over directions, and the single index and the reflectance follow from the mean electronic permittivity. The principal indices are listed lowest first, and the birefringence is their spread.", "Tensors have x along a and y in the plane of a and b, and a Born tensor is that of the atom at its site's listed position, with a row for each direction of the field. An element's sites are numbered in the structure's order.", "The listed frequencies are harmonic, at Γ and transverse, with each degenerate set given once. Stability away from Γ wasn't calculated.", "The remaining notes are on the crystal's structure and ground state.", "The gap of a halide in r²SCAN+rVV10 is typically 25 to 35% too narrow, by our tests."], "caution": "Some of these results are doubtful; see the notes after them.", "structure": {"cell": {"a": 12.282, "b": 7.302, "c": 6.75}, "sites": [["Cs", "4c", 0, 0.1893, 0.25], ["Li", "8d", 0.1864, 0.3526, 0.7378], ["Cl", "4c", 0, 0.6786, 0.25], ["Cl", "8d", 0.2436, 0.0992, 0.5557]], "relaxed_in": "r²SCAN+rVV10", "starting_structure": "a calculated one from the Materials Project"}, "values": {"static_permittivity": 6.03, "electronic_permittivity": 2.52, "ionic_permittivity": 3.51, "refractive_index": 1.59, "principal_refractive_indices": [1.585, 1.587, 1.59], "birefringence": 0.006, "reflectance_below_the_gap": 0.052, "electronic_polarisability_Å3_per_formula_unit": 12.2, "static_permittivity_tensor": [[6.58, 0, 0], [0, 6.21, 0], [0, 0, 5.3]], "electronic_permittivity_tensor": [[2.52, 0, 0], [0, 2.51, 0], [0, 0, 2.53]], "born_charges_e": [{"site": "Cs", "mean": 1.3, "tensor": [[1.3, 0, 0], [0, 1.29, 0], [0, 0, 1.32]]}, {"site": "Li", "mean": 1.0, "tensor": [[1.02, 0.05, -0.02], [0.05, 0.98, 0.03], [-0.01, 0.03, 1.01]]}, {"site": "Cl1", "mean": -1.13, "tensor": [[-1.29, 0, 0.02], [0, -1.05, 0], [0.02, 0, -1.06]]}, {"site": "Cl2", "mean": -1.09, "tensor": [[-1.02, 0.06, 0.01], [0.06, -1.1, 0.04], [0.01, 0.04, -1.14]]}], "infrared_active_frequencies_cm-1": [33, 46, 51, 60, 67, 71, 74, 97, 101, 110, 112, 119, 143, 157, 194, 212, 328, 332, 335, 368, 384, 396, 407, 412, 430], "permittivity_that_each_adds": [0.03, 0.35, 0.15, 0.03, 0.98, 0.07, 0.35, 0.15, 0.01, 0.22, 0.02, 0.21, 0.04, 0.0, 0.0, 0.01, 0.1, 0.01, 0.26, 0.21, 0.16, 0.03, 0.01, 0.08, 0.0], "other_optical_frequencies_cm-1": [20, 31, 42, 43, 44, 48, 50, 50, 54, 67, 76, 79, 86, 87, 91, 96, 108, 116, 117, 124, 125, 129, 130, 142, 143, 174, 182, 203, 215, 327, 333, 336, 343, 345, 369, 369, 370, 391, 392, 397, 397, 406, 408, 431], "highest_polar_longitudinal_frequency_cm-1": 454}, "ground_state": {"method": "r²SCAN+rVV10", "program": "dft", "energy_above_hull_meV_per_atom": 1, "magnetic_order": "none"}, "notes_on_the_results": {"notes": ["Of the 3.51 that the ions add to the mean permittivity, 0.98 comes from the vibration at 67 cm⁻¹ (kinetic energy 50% Cl and 47% Cs), 0.35 from that at 74 cm⁻¹ (72% Cl and 25% Cs) and 0.35 from that at 46 cm⁻¹ (75% Cl and 21% Cs). The polar vibrations' mean frequency, weighted by what each adds and taken over inverse squares, is 77 cm⁻¹. That leaves out those under 46 cm⁻¹, which together add only 0.03.", "The lowest optical vibration's kinetic energy is 62% Cl and 34% Cs, and the highest one's 96% Li.", "The lowest vibration at Γ, at 20 cm⁻¹, is too near zero to tell whether the crystal would distort.", "The structure's symmetry forbids piezoelectricity."]}, "run_times": {"this_property": ["r²SCAN+rVV10 finite-difference Γ-point phonons with their ground state (24 atoms, 18 k-points): 2.0 min on 16 vCPUs (Intel Xeon).", "r²SCAN DFPT permittivity and Born charges with their ground state (24 atoms, 18 k-points, further k-points of its own for the field's response): 12 s on 16 vCPUs (AMD EPYC).", "Together these used 35 vCPU-minutes."]}}